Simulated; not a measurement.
{"formula": "SiS2", "space_group": "I-42d", "property": "surface energy and band edges", "of": {"face": "(1 1 2)", "terminations": ["half a plane of S, with S at 0.19 Å and Si at 0.82 Å beneath it as cut", "half a plane of S, with Si at 2.09 Å beneath it as cut"]}, "method": {"name": "r²SCAN on a slab, with HSE06 for the band edges that are marked so", "program": "dft", "known_error": "In our tests on ten faces, ionisation energies were on average 0.4 eV off in HSE06 and 0.8 in r²SCAN, and up to 1.1 and 1.7 too low (MgO), and seven faces' affinities 0.3 and 0.4 eV off on average, and up to 0.9 and 1.2; the surface energy is untested."}, "notes": ["The band edges are the crystal's own, and leave out the face's states in the gap, which either side may hold.", "The cut leaves half of one plane on each side, and a face that ends in a whole plane can have very different values.", "The cut breaks 4.3 Si–S (2.14 Å) bonds per nm², for the two new faces together.", "The slab's two sides differ, so its energy and stress are their means, and any pair of numbers is in the order of the terminations.", "The slab is bare and stoichiometric. A learned potential (PET-OMat) chose its cut and starting positions, from which r²SCAN relaxed it, with its middle held. A reconstruction may have been missed.", "The remaining notes are on the crystal's structure and ground state.", "The measured crystal that matches it was made under high pressure, and may be only metastable at normal pressure.", "A real form can lie above another if it is made at high pressure or temperature. DFT can also misrank two forms, as r²SCAN puts rutile above anatase, and hcp Co above bcc.", "The gap in r²SCAN is typically 20 to 30% too narrow, by our tests."], "caution": "Some of these results are doubtful; see the notes after them.", "values": {"mean_surface_energy_J_per_m2": 0.65, "ionisation_energy_eV": [7.05, 6.86], "electron_affinity_eV": [3.52, 3.33], "ionisation_energy_hse06_eV": [7.51, 7.33], "electron_affinity_hse06_eV": [3.31, 3.13], "filled_surface_states_above_valence_top_eV": 0.98, "empty_surface_states_below_conduction_bottom_eV": 0.54, "mean_tensile_surface_stress_averaged_over_directions_N_per_m": 0.5, "outer_atoms_move_out_from_slab_middle_A": [{"S": {"least": 0.03, "greatest": 0.47}}, {"S": -0.27}]}, "structure": {"cell": {"a": 5.553, "c": 8.7}, "sites": [["Si", "4a", 0, 0, 0], ["S", "8d", 0.2177, 0.25, 0.125]], "relaxed_in": "r²SCAN", "starting_structure": "a measured one from the Crystallography Open Database", "slab": {"atoms": 84, "thickness_A": 20.4, "surface_cell": {"a": 7.85, "b": 11.72, "gamma": 90.0}}}, "ground_state": {"method": "r²SCAN", "program": "dft", "energy_above_hull_meV_per_atom": 22, "magnetic_order": "none"}, "notes_on_the_results": {"notes": ["Relaxing forms new S–S bonds of 2.09 Å.", "It moves Si atoms by up to 2.6 Å, so the values are of a face that has rearranged, and may no longer end as it was cut.", "The face's states suggest that broken Si–S bonds are left dangling, and a face that rebonds can have a far lower energy and other band edges.", "Another cut of this face, which the learned potential puts about as low or lower, wasn't calculated to the end or failed a check.", "The remaining notes are on the crystal's structure and ground state.", "The crystal lies 22 meV per atom above another structure of this formula, one built by analogy with a form of GeS₂, in space group P2_1/c, whose strongest bonds, judged by their lengths, form layers."]}, "run_times": {"this_property": ["The learned potential PET-OMat, first guess at the structure, which DFT may not use (6 atoms): 8 s on 4 vCPUs (Intel Xeon).", "The learned potential PET-OMat, screening and relaxations of candidate slabs, 3 runs (at most 128 atoms): from 39 s (1 face) to 6.8 min (13 faces) on 16 vCPUs (Intel Xeon), summing to 8.5 min.", "r²SCAN relaxation in a fixed cell, 6 runs (cell with vacuum): from 13 s (36 atoms, 9 k-points, 2 steps) to 91 s (84 atoms, 6 k-points, 10 steps) on 16 vCPUs (AMD EPYC), summing to 3.9 min.", "r²SCAN single point, 8 runs: from 6 s (6 atoms, 108 k-points) to 67 s (6 atoms, 1,610 k-points) on 4 vCPUs (AMD EPYC), summing to 3.2 min.", "r²SCAN single point, 11 runs: from 16 s (60 atoms, 4 k-points, cell with vacuum) to 2.9 min (84 atoms, 35 k-points, cell with vacuum) on 16 vCPUs (AMD EPYC), summing to 8.6 min.", "r²SCAN single point with band energies, 3 runs (cell with vacuum): from 58 s (36 atoms, 16 k-points, bands at 38 k-points) to 79 s (84 atoms, 6 k-points, bands at 17 k-points) on 16 vCPUs (AMD EPYC), summing to 3.4 min.", "r²SCAN single point with band energies (6 atoms, 75 k-points, bands at 1 k-point): 4 s on 4 vCPUs (AMD EPYC).", "HSE06 single point with band energies (6 atoms, 75 k-points, bands at 2 k-points): 11 s on 16 vCPUs (AMD EPYC).", "HSE06 single point, 3 runs (cell with vacuum): from 2.0 min (24 atoms, 9 k-points) to 13 min (60 atoms, 4 k-points) on 16 vCPUs, summing to 23 min.", "Together these used 13 vCPU-hours.", "These runs were for 4 cuts of its faces together."]}}